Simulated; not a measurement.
{"formula": "Tl3YbCl6", "space_group": "P2_1/c", "property": "electric field gradients and quadrupole couplings", "method": {"name": "r²SCAN+rVV10", "program": "dft", "known_error": "In our tests on 74 crystals, none a known magnet or with a U, 83 quadrupole couplings lay typically 10% from the measured ones, but small ones can be far off, and in four salts with nearly degenerate d orbitals Fe's Mössbauer splittings were mostly 1.6 to 3 times too large."}, "notes": ["The gradients are for atoms at rest. Vzz is the tensor's principal value of largest size. A coupling is the size of eQVzz/h, for the isotope's tabulated quadrupole moment Q (Stone, IAEA, INDC(NDS)-0833, 2021). A site's number counts its element's sites in the structure's order.", "Spin–orbit coupling is left out, which can move the gradients at and beside Tl and Yb. In our tests it moved some heavy elements' by next to nothing, and Bi's in Bi₂Se₃ by over half.", "We haven't compared a gradient at Tl1 and Tl2 with measurement, so the known error doesn't cover it.", "The gradients are those of the magnetic state, whose order, uneven filling of the orbitals or slight distortion can give a site a gradient or an asymmetry that the structure's symmetry forbids. Where it makes a site's atoms differ, the largest is given. An NQR line leaves out the hyperfine field of that order, which would split it.", "The remaining notes are on the crystal's structure and ground state.", "r²SCAN binds trivalent Yb too weakly, by about 0.6 eV for each Yb atom beyond its usual error, and divalent YbCl₂ by 0.4, in our tests against measurement. It also puts Yb's filled 4f levels too high, which narrows the gap of a compound of divalent Yb or closes it.", "Beside the open 4f shell of trivalent Ce, Eu or Yb, the gap in r²SCAN+rVV10 usually opens at the 4f levels, and was 4 to 8 times too narrow in our tests on five oxides.", "r²SCAN+rVV10 can choose the wrong magnetic order, or give one to a crystal that really has none."], "caution": "The crystal's structure or ground state is in some doubt; see the notes after the results.", "structure": {"cell": {"a": 7.039, "b": 8.195, "c": 12.056, "beta": 120.62}, "sites": [["Tl", "2a", 0, 0, 0], ["Tl", "4e", 0.2001, 0.0904, 0.7461], ["Yb", "2d", 0.5, 0, 0.5], ["Cl", "4e", 0.1458, 0.1553, 0.4574], ["Cl", "4e", 0.2877, 0.7241, 0.4299], ["Cl", "4e", 0.4119, 0.0605, 0.2667]], "relaxed_in": "r²SCAN+rVV10", "starting_structure": "a guess, made by putting other elements into another crystal's structure, and relaxing or resizing it with learned potentials"}, "values": {"sites": {"Tl1": {"Vzz_1e21_V_per_m2": 6.0, "asymmetry": 0.59}, "Tl2": {"Vzz_1e21_V_per_m2": 4.03, "asymmetry": 0.66}, "Yb": {"Vzz_1e21_V_per_m2": null}, "Cl1": {"Vzz_1e21_V_per_m2": 2.83, "asymmetry": 0.68, "Vzz_axis": "towards a neighbouring Yb", "isotope": "35Cl", "quadrupole_coupling_size_MHz": 5.59, "highest_NQR_line_MHz": 3.0}, "Cl2": {"Vzz_1e21_V_per_m2": 5.04, "asymmetry": 0.41, "Vzz_axis": "towards a neighbouring Yb", "isotope": "35Cl", "quadrupole_coupling_size_MHz": 9.96, "highest_NQR_line_MHz": 5.12}, "Cl3": {"Vzz_1e21_V_per_m2": -3.64, "asymmetry": 0.63, "Vzz_axis": "at 76° to its shortest bond (to Yb)", "isotope": "35Cl", "quadrupole_coupling_size_MHz": 7.2, "highest_NQR_line_MHz": 3.83}}}, "ground_state": {"method": "r²SCAN+rVV10", "program": "dft", "energy_above_hull_meV_per_atom": 0, "magnetic_order": "antiferromagnetic"}, "notes_on_the_results": {"notes": ["In 10²¹ V/m², Vzz comes out as +2.09 (asymmetry 0.24) at Yb. That isn't given as a value, since the f shell may be partly filled, and this calculation can't be relied on for which of its orbitals are filled.", "By Löwdin's projections, Cl1's p orbital along the axis of Vzz holds 1.79 electrons, and the two across it 1.81 each on average; Cl2's p orbital along the axis of Vzz holds 1.76 electrons, and the two across it 1.84 each on average; Cl3's p orbital along the axis of Vzz holds 1.85 electrons, and the two across it 1.78 each on average. These counts move charge from anions to cations, so they compare only between sites with like neighbours, and to about 0.03 electron. In our tests an imbalance of under 0.2 electron followed the gradient poorly.", "The remaining notes are on the crystal's structure and ground state.", "The ground state's band edges weren't searched for again with spin–orbit coupling, so its gap with that may be too wide."]}, "run_times": {"this_property": ["r²SCAN+rVV10 single point with electric field gradients (40 atoms, 36 k-points, spin-polarised): 8.2 min on 16 vCPUs (Intel Xeon).", "r²SCAN+rVV10 single point (40 atoms, 36 k-points, spin-polarised): 18 min on 16 vCPUs (Intel Xeon).", "Together these used 7.1 vCPU-hours."]}}